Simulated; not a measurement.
{"formula": "K3NaHg2F9", "space_group": "P-3m1", "property": "band gap", "method": {"name": "HSE06, without phonons or spin–orbit coupling", "program": "dft", "known_error": "In our tests HSE06 and r²SCAN disagreed on which magnets are half-metals, as on Co₂MnSi and Co₂FeSi, and we have no test of one spin's gap against measurement."}, "notes": ["HSE06 exaggerates a metal's splitting of the spins, and can make a half-metal of one that really has no such gap, or no moments.", "The calculation keeps the crystal's symmetry, so it could miss a gap that needs orbitals or charges to order, or atoms to pair.", "The remaining notes are on the crystal's structure and ground state.", "Without a U, r²SCAN can turn an insulating oxide or halide with moments into a metal.", "r²SCAN can give a metal moments that are too large, or that the real one lacks, and can choose the wrong order."], "caution": "The crystal's structure or ground state is in some doubt; see the notes after the results.", "structure": {"cell": {"a": 6.181, "c": 7.667}, "sites": [["K", "1a", 0, 0, 0], ["K", "2d", "1/3", "2/3", 0.3637], ["Na", "1b", 0, 0, 0.5], ["Hg", "2d", "1/3", "2/3", 0.8274], ["F", "3e", 0.5, 0, 0], ["F", "6i", 0.1661, 0.8339, 0.6669]], "relaxed_in": "r²SCAN", "starting_structure": "a calculated one from the Alexandria database"}, "values": {"band_gap_eV": 0.0, "gap_of_one_spin_eV": 4.37, "sizes_of_the_largest_moments_within_atomic_spheres_μB": {"Hg": 0.18, "F": 0.12}}, "ground_state": {"method": "r²SCAN", "program": "dft", "energy_above_hull_meV_per_atom": 28, "band_gap_eV": 0.0, "band_gap_with_spin_orbit_eV": 0.0, "magnetic_order": "ferromagnetic", "kind_of_order_is_decided_in_this_method": false}, "notes_on_the_results": {"notes": ["It is a half-metal in HSE06: the majority spin has a gap of 4.37 eV, with the Fermi level about 0.8 eV above the gap's lower edge.", "In r²SCAN it is a half-metal too.", "The remaining notes are on the crystal's structure and ground state.", "The magnetic order is undecided, since the lowest states are too close to rank with confidence.", "The Hg ions lie on a symmetry axis and, by a rough count from the net moment, may have their d level partly filled, and no run started from a Jahn–Teller distortion that alternates from ion to ion. So r²SCAN could have missed a gap that needs such a distortion, or an order of the orbitals or charges.", "The ground state's Fermi level lies about 0.2 eV below a gap of about 2.6 eV, with 1 hole between them for every 15 atoms."]}, "run_times": {"this_property": ["HSE06 single point with band energies (15 atoms, 72 k-points, bands at 1 k-point, spin-polarised): 50 s on 16 vCPUs (Intel Xeon)."]}}